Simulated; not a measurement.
{"formula": "Rb2BaSnO4", "space_group": "I-4", "property": "electric field gradients and quadrupole couplings", "method": {"name": "r²SCAN", "program": "dft", "known_error": "In our tests on 74 crystals, 83 quadrupole couplings of various elements lay typically 10% from the measured ones, and within 25% four times in five, though small ones can be far off."}, "notes": ["The gradients are for atoms at rest. Vzz is the tensor's principal value of largest size. A coupling is the size of eQVzz/h, for the isotope's tabulated quadrupole moment Q (Stone, IAEA, INDC(NDS)-0833, 2021). A site's number counts its element's sites in the structure's order.", "Spin–orbit coupling is left out, which can move the gradients at and beside Sn. In our tests it moved some heavy elements' by next to nothing, and Bi's in Bi₂Se₃ by over half.", "The remaining notes are on the crystal's structure and ground state.", "The gap in r²SCAN is typically 20 to 30% too narrow, by our tests."], "structure": {"cell": {"a": 6.432, "c": 8.854}, "sites": [["Rb", "2a", 0, 0, 0], ["Rb", "2c", 0, 0.5, 0.25], ["Ba", "2b", 0, 0, 0.5], ["Sn", "2d", 0, 0.5, 0.75], ["O", "8g", 0.1706, 0.2978, 0.6378]], "relaxed_in": "r²SCAN", "starting_structure": "a calculated one from the Alexandria database"}, "values": {"sites": {"Rb1": {"Vzz_1e21_V_per_m2": 5.45, "asymmetry": 0.0, "Vzz_axis": "along c", "isotope": "87Rb", "quadrupole_coupling_size_MHz": 17.6, "highest_NQR_line_MHz": 8.8}, "Rb2": {"Vzz_1e21_V_per_m2": 4.91, "asymmetry": 0.0, "Vzz_axis": "along c", "isotope": "87Rb", "quadrupole_coupling_size_MHz": 15.8, "highest_NQR_line_MHz": 7.92}, "Ba": {"Vzz_1e21_V_per_m2": 10.2, "asymmetry": 0.0, "isotope": "137Ba", "quadrupole_coupling_size_MHz": 58.0, "highest_NQR_line_MHz": 29.0}, "Sn": {"Vzz_1e21_V_per_m2": 8.4, "asymmetry": 0.0}, "O": {"Vzz_1e21_V_per_m2": 8.42, "asymmetry": 0.42, "isotope": "17O", "quadrupole_coupling_size_MHz": 5.21, "highest_NQR_line_MHz": 1.51}}}, "ground_state": {"method": "r²SCAN", "program": "dft", "energy_above_hull_meV_per_atom": 90, "magnetic_order": "none"}, "run_times": {"this_property": ["r²SCAN single point with electric field gradients (8 atoms, 192 k-points): 14 s on 4 vCPUs (Intel Xeon)."]}}